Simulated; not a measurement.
{"formula": "Rb2As3", "space_group": "Fmmm", "property": "dielectric response", "method": {"name": "r²SCAN perturbation theory for the field, and r²SCAN+rVV10 finite displacements for the vibrations, at 0 K", "program": "dft", "known_error": "In our tests against measurements, in r²SCAN, electronic permittivities of main-group and closed-shell compounds were typically 4% too high (65 crystals), and static ones under 20 were 4% off (85, mostly measured at room temperature)."}, "notes": ["In our tests on crystals that have gaps under 1.5 eV and no Pb or Bi, the electronic permittivity was up to 40% off.", "The indices and the reflectance, at normal incidence, hold well below the gap and above the vibrations, and the polarisability is by Clausius and Mossotti's relation. A single permittivity is a mean over directions, and the single index and the reflectance follow from the mean electronic permittivity. The principal indices are listed lowest first, and the birefringence is their spread.", "Tensors have x along a and y in the plane of a and b, and a Born tensor is that of the atom at its site's listed position, with a row for each direction of the field. An element's sites are numbered in the structure's order.", "The listed frequencies are harmonic, at Γ and transverse, with each degenerate set given once. Stability away from Γ wasn't calculated."], "caution": "Some of these results are doubtful; see the notes after them.", "values": {"static_permittivity": 7.7, "electronic_permittivity": 5.22, "ionic_permittivity": 2.49, "refractive_index": 2.28, "principal_refractive_indices": [2.023, 2.377, 2.432], "birefringence": 0.408, "reflectance_below_the_gap": 0.153, "electronic_polarisability_Å3_per_formula_unit": 24.0, "static_permittivity_tensor": [[8.76, 0, 0], [0, 5.77, 0], [0, 0, 8.59]], "electronic_permittivity_tensor": [[5.91, 0, 0], [0, 4.09, 0], [0, 0, 5.65]], "born_charges_e": [{"site": "Rb1", "mean": 1.33, "tensor": [[1.01, 0, 0], [0, 1.17, 0], [0, 0, 1.82]]}, {"site": "Rb2", "mean": 0.96, "tensor": [[1.17, 0, 0], [0, 1.35, 0], [0, 0, 0.35]]}, {"site": "As1", "mean": -0.72, "tensor": [[0.24, 0, 0], [0, -0.89, 0], [0, 0, -1.51]]}, {"site": "As2", "mean": -0.78, "tensor": [[-1.21, 0, 0.87], [0, -0.81, 0], [0.73, 0, -0.33]]}], "infrared_active_frequencies_cm-1": [54, 69, 76, 81, 88, 96, 109, 201, 215, 217, 277], "permittivity_that_each_adds": [0.42, 0.03, 0.03, 0.9, 0.45, 0.05, 0.47, 0.0, 0.08, 0.05, 0.0], "other_optical_frequencies_cm-1": [19, 48, 49, 56, 59, 67, 69, 86, 91, 98, 107, 110, 114, 198, 286, 288], "highest_polar_longitudinal_frequency_cm-1": 277}, "structure": {"cell": {"a": 9.049, "b": 10.098, "c": 15.087}, "sites": [["Rb", "8f", 0.25, 0.25, 0.25], ["Rb", "8h", 0, 0.2364, 0], ["As", "8i", 0, 0, 0.341], ["As", "16n", 0.2282, 0, 0.4209]], "relaxed_in": "r²SCAN+rVV10", "starting_structure": "a calculated one from the Materials Project"}, "ground_state": {"method": "r²SCAN+rVV10", "program": "dft", "energy_above_hull_meV_per_atom": 0, "magnetic_order": "none"}, "notes_on_the_results": {"notes": ["The least direct gap is only 0.64 eV in r²SCAN+rVV10, whose gaps are usually too narrow, so the electronic permittivity and the figures that grow with it may be too large. In our tests r²SCAN's ε∞ was 7% above measurement in GaAs, but 29% in Cu₂O, whose band edge has d states.", "Of the 2.49 that the ions add to the mean permittivity, 0.90 comes from the vibration at 81 cm⁻¹ (kinetic energy 73% Rb and 27% As), 0.47 from that at 109 cm⁻¹ (60% Rb and 40% As) and 0.45 from that at 88 cm⁻¹ (69% Rb and 31% As). The lowest vibration that adds 0.1 or more is at 54 cm⁻¹ (88% Rb and 12% As), and adds 0.42. The polar vibrations' mean frequency, weighted by what each adds and taken over inverse squares, is 79 cm⁻¹.", "The lowest optical vibration's kinetic energy is 90% As, and the highest one's 100% As.", "The lowest frequency is too near zero to tell whether the crystal would distort, since for such a vibration a real one under 20 cm⁻¹ can't be told from an imaginary one.", "The structure's symmetry forbids piezoelectricity.", "The remaining notes are on the crystal's structure and ground state.", "At its size, the gap in r²SCAN+rVV10 is typically 20 to 40% too narrow, by our tests, and can be under half the real one."]}, "run_times": {"this_property": ["r²SCAN+rVV10 finite-difference Γ-point phonons with their ground state (10 atoms, 128 k-points): 72 s on 16 vCPUs (AMD EPYC).", "r²SCAN DFPT permittivity and Born charges with their ground state (10 atoms, 128 k-points, further k-points of its own for the field's response): 56 s on 16 vCPUs (AMD EPYC).", "Together these used 34 vCPU-minutes."]}}